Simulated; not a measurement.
{"formula": "Fe4Ru8GaSi3", "space_group": "R-3m", "property": "orbital make-up of the electronic states", "method": {"name": "r²SCAN, with Löwdin's projections of the states", "program": "our DFT code", "known_error": "In our tests on 61 crystals, our DFT code and VASP agreed within 0.05 eV on a centre and 1 point on a share nine times in ten, but another choice of orbitals often changes a share by 10 to 60% of itself, and typically moves a centre by 0.1 eV, or by 0.3 for an early metal's d and 0.7 for a metal's p."}, "notes": ["Our DFT code projects the states on free atoms' orbitals, made orthogonal by Löwdin's method, and our own script averages over energy, so counts and shares are approximate.", "A shell's centre is the mean energy of the middle 80% of its filled states, over all its element's atoms, and its marks are the means around their 10% and 90% points. Its count includes its share of the bonds, so a formally empty shell has one too.", "Energies are from the Fermi level, and states are counted down to −12 eV, or −17 for Ga 4s, Ga 4p and Si 3p. A shell may have gaps between its marks, so its centre is a mean and needn't be a level. Weight in a distant band can pull a mark far out, and the centre too.", "Densities of states are of both spins, and are converged to about 5%, except beside narrow peaks and in dips. Those at the Fermi level are averaged over about 0.1 eV, so beside a steep edge they take in its tail.", "The rest of the states lies in shells that aren't named, such as most elements' outer s, or in no orbital, as between the atoms. Most metals' empty p shells aren't projected on, so their neighbours' counts and shares take in part of that weight.", "The remaining notes are on the crystal's structure and ground state.", "r²SCAN can give a metal moments that are too large, or that the real one lacks, and can choose the wrong order."], "values": {"filled_shells": {"Fe 3d": {"electrons_per_atom": 6.4, "centre_eV": -3.64, "lower_mark_eV": -5.5, "upper_mark_eV": -1.5}, "Ru 4d": {"electrons_per_atom": 7.5, "centre_eV": -2.76, "lower_mark_eV": -5.6, "upper_mark_eV": -0.7}, "Ga 4s": {"electrons_per_atom": 1.1, "centre_eV": -7.51, "lower_mark_eV": -8.8, "upper_mark_eV": -2.6}, "Ga 4p": {"electrons_per_atom": 2.4, "centre_eV": -3.87, "lower_mark_eV": -6.3, "upper_mark_eV": -1.4}, "Si 3p": {"electrons_per_atom": 2.8, "centre_eV": -4.65, "lower_mark_eV": -6.6, "upper_mark_eV": -1.8}}, "states_at_the_fermi_level_per_eV_per_atom": 0.64, "mean_states_per_eV_per_atom_in_ranges_from_the_fermi_level": {"−1.5 to 0 eV": 0.82, "−0.3 to 0 eV": 0.69, "0 to 0.3 eV": 0.42, "0 to 1.5 eV": 0.6}, "shares_at_the_fermi_level_percent": {"Ru 4d": 79, "Fe 3d": 14, "Si 3p": 2, "Ga 4p": 1, "the rest": 4}, "states_at_the_fermi_level_per_eV_per_atom_of_its_element": {"Fe 3d": 0.36, "Ru 4d": 1.02, "Ga 4s": 0.019, "Ga 4p": 0.071, "Si 3p": 0.067}}, "structure": {"cell": {"a": 4.166, "c": 40.827}, "sites": [["Fe", "6c", 0, 0, 0.1253], ["Fe", "6c", 0, 0, 0.3747], ["Ru", "6c", 0, 0, 0.0643], ["Ru", "6c", 0, 0, 0.1875], ["Ru", "6c", 0, 0, 0.3108], ["Ru", "6c", 0, 0, 0.438], ["Ga", "3a", 0, 0, 0], ["Si", "3b", 0, 0, 0.5], ["Si", "6c", 0, 0, 0.2496]], "relaxed_in": "r²SCAN", "starting_structure": "a calculated one, made by putting other elements into a structure from the Materials Project or the Crystallography Open Database and relaxing it with the learned potential PET-OMat"}, "ground_state": {"method": "r²SCAN", "program": "our DFT code", "energy_above_hull_meV_per_atom": 0, "magnetic_order": "ferromagnetic"}, "notes_on_the_results": {"notes": ["Within 1.5 eV of the Fermi level the density of states, per eV and atom and averaged over about 0.1 eV, is highest (1.20) at the upper end of that range. Within 1.5 eV of the Fermi level it is lowest (0.19) at +0.50 eV."]}, "run_times": {"this_property": ["Our DFT code, r²SCAN single point with density of states (16 atoms, 10×10×10 k-mesh, 18×18×18 k-mesh for the density of states, spin-polarised): 2.8 min on 16 vCPUs (AMD EPYC)."]}}